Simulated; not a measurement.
{"material": "amorphous Hf₆₂La₃₈ oxynitride with 47% N", "nominal_atomic_percent": {"Hf": 25.15, "La": 15.41, "N": 27.94, "O": 31.5}, "how_its_cells_were_made": "The learned potential PET-MAD-S 1.6 cooled 6 melts of about 99 atoms (starting temperature 4500 K) at 98 to 300 K/ps, with its pressure corrected to DFT's, to 45% of their starting temperature, and then to 300 K in a few ps. VASP, in r²SCAN+rVV10 without spin, then relaxed each glass's atoms and volume at 0 K. Springs kept the hot anions from pairing. So fast a quench leaves more disorder than a real glass has, and the composition may really crystallise or unmix.", "cell": "Number 2 of 6. One cell's values scatter about the glass's.", "atoms_in_the_cell": {"Hf": 24, "La": 15, "N": 27, "O": 30}, "structure": {"method": "A learned potential's quench, last relaxed in r²SCAN+rVV10 by our DFT code.", "cubic_cell_side_angstrom": 11.389, "positions_angstrom": {"Hf": [[1.96, 7.58, 2.07], [7.31, 8.11, 7.81], [6.87, 0.91, 7.92], [11.0, 3.16, 5.02], [10.7, 8.7, 7.1], [8.16, 4.09, 4.13], [5.12, 8.0, 1.66], [7.03, 0.99, 11.05], [5.55, 9.65, 9.81], [7.77, 3.83, 7.21], [4.78, 2.79, 9.74], [8.2, 6.19, 1.72], [8.79, 6.49, 5.8], [2.52, 9.15, 6.8], [4.93, 2.91, 6.0], [8.98, 10.17, 9.51], [0.66, 10.83, 9.07], [8.93, 3.44, 10.95], [10.75, 4.91, 7.88], [1.56, 1.95, 7.19], [9.88, 1.57, 8.22], [10.39, 1.66, 2.13], [3.87, 0.27, 7.96], [0.29, 10.5, 0.95]], "La": [[2.8, 5.01, 8.09], [6.59, 5.7, 10.04], [10.41, 8.46, 3.56], [9.27, 0.16, 5.22], [3.53, 0.03, 0.72], [5.57, 3.02, 1.76], [10.46, 7.29, 10.67], [1.29, 6.22, 5.31], [5.02, 6.45, 5.12], [1.23, 2.82, 10.79], [2.74, 8.09, 9.98], [5.24, 11.24, 4.17], [1.59, 11.01, 4.29], [2.65, 2.82, 3.59], [8.01, 10.32, 1.87]], "N": [[0.83, 3.98, 6.89], [4.36, 9.07, 0.1], [3.13, 2.42, 8.55], [6.02, 2.95, 7.96], [5.31, 0.6, 9.66], [10.72, 6.64, 6.72], [10.49, 9.85, 10.8], [0.76, 8.98, 5.6], [10.32, 10.93, 2.58], [1.91, 11.22, 7.42], [10.24, 10.74, 7.92], [9.43, 2.49, 3.76], [8.3, 1.7, 6.77], [3.79, 6.99, 2.86], [1.47, 9.49, 2.28], [8.36, 0.91, 9.45], [9.4, 3.58, 8.91], [3.92, 9.7, 8.49], [2.9, 1.89, 5.62], [8.78, 6.14, 3.8], [0.38, 1.5, 9.15], [5.96, 7.74, 9.19], [9.13, 8.2, 8.79], [9.43, 4.37, 5.92], [8.84, 5.44, 11.32], [6.59, 4.28, 5.48], [6.71, 3.06, 10.95]], "O": [[10.64, 3.16, 0.64], [0.69, 5.47, 9.31], [6.02, 9.26, 2.79], [5.3, 0.69, 6.55], [7.29, 10.21, 10.94], [0.86, 1.03, 0.96], [11.07, 1.54, 6.27], [1.34, 7.24, 0.22], [0.95, 4.32, 4.09], [8.68, 1.36, 0.9], [1.82, 10.42, 10.72], [7.54, 11.16, 3.97], [7.83, 5.85, 7.78], [3.31, 0.51, 2.91], [3.56, 9.93, 5.31], [0.56, 6.86, 3.2], [4.36, 4.82, 9.8], [5.91, 0.7, 1.4], [7.05, 10.14, 8.1], [3.67, 2.49, 0.22], [9.23, 8.68, 5.66], [5.2, 2.38, 4.04], [6.86, 7.46, 5.94], [3.78, 4.6, 5.88], [6.43, 6.68, 0.96], [0.57, 1.77, 3.63], [3.1, 7.15, 6.78], [9.21, 7.96, 1.52], [7.37, 4.33, 2.28], [1.0, 8.73, 8.46]]}}, "density": {"method": "The volume that VASP's r²SCAN+rVV10 gave after the learned potential's quench.", "known_error": "It was 4% from the measured density (root mean square) in 45 oxide glasses and dense films.", "g_per_cm3": 8.12}, "thermal_conductivity": {"method": "Calculated by the harmonic theory of Allen and Feldman, in r²SCAN+rVV10 without spin, by our plane-wave PAW DFT code. That relaxed the cell's atoms again at its volume, to 0.003 eV/Å, and found its force constants by perturbation theory, at 500 eV and Γ. They were interpolated to 4×4×4 wavevectors, with the long-ranged forces of the Born charges. A mode's diffusivity sums its couplings to the others by the heat flux, and we gave that sum's delta function a Gaussian's standard deviation of 0.97 meV, which is four spacings of the lower half of the modes. The modes have Bose–Einstein statistics, and the structure is frozen at every temperature. Anharmonicity, the long free paths of sound waves, any electrons' heat and a film's interfaces are left out.", "known_error": "It usually reads low, and it failed its check on films. For about 55 bulk oxide glasses at room temperature, it gave a median 0.8 of the measured value, and 0.65 to 1.1 for eight in ten. About a quarter of those were measured as diffusivities, which we multiplied by our own heat capacities. For 19 oxide and nitride films the median was 0.8 too, but that range was 0.5 to 1.6, and it predicted the changes between one laboratory's films no better than assuming none. In–Zn and In–Ga–Zn oxides read 0.45 to 0.75, and no oxide of Hf or Zr could be checked. Other temperatures are nearly unchecked, and the cold values can be much lower still, as Si₃N₄'s was at 100 K.", "at_300_k_w_per_m_k": 0.714, "along_x_y_and_z_at_300_k_w_per_m_k": [0.792, 0.648, 0.703], "by_temperature_w_per_m_k": {"100 K": 0.389, "150 K": 0.512, "200 K": 0.603, "250 K": 0.668, "300 K": 0.714, "400 K": 0.77, "500 K": 0.801, "600 K": 0.819}}, "dielectric_response": {"method": "Perturbation theory in r²SCAN+rVV10 by our DFT code, on a shifted 2×2×2 mesh, with the ions' part from the harmonic modes at Γ. One soft mode can dominate that part in a cell.", "known_error": "These weren't themselves checked against measurements. In 356 oxide cells both constants were a median 2% above those of a method in VASP, whose static constant erred by about 25% against measured oxides. That one was 1.6 to 1.8 times too high for five of nine films with much La or Zr, and only 0.4 to 0.6 of the four highest measured constants, those of Nb₂O₅, SrTa₂O₆, LaLuO₃ and a bismuth borate.", "electronic_dielectric_constant": 5.58, "static_dielectric_constant": 26.1, "mean_born_charges_e": {"Hf": 4.54, "La": 4.23, "N": -3.36, "O": -2.72}}, "notes_on_the_results": {"remarks": ["1 of the 6 melts showed Bragg peaks at first, and ended amorphous only when cooled again, faster."]}, "run_times": ["r²SCAN+rVV10 relaxation, perturbation theory with a field and Allen–Feldman sums in our DFT code (96 atoms): 925 s on 16 vCPUs (AMD EPYC)."]}